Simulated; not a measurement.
{"formula": "BaTiSi3O9", "space_group": "P-6c2", "property": "the elastic constants, and the bulk, shear and Young's moduli", "method": {"name": "small strains, starting from the crystal as relaxed in r²SCAN", "program": "our DFT code", "run_in": "r²SCAN", "as_run": ["Our DFT code strained the relaxed crystal, in r²SCAN."], "in_general": "The cell is strained slightly along each independent direction, its atoms are relaxed, and the elastic constants are read from the stresses, in the ground state's own method and magnetic order. The moduli are Hill's means for a dense polycrystal at 0 K. They say how a perfect crystal gives at first, and nothing of when it yields or breaks. Our DFT code, VASP or ABINIT gives the forces and stresses, and our own scripts fit the constants to them. Outside our DFT code they also relax the atoms, and they correct VASP's stress for its cutoff."}, "notes": ["Our DFT code strained the relaxed crystal, in r²SCAN."], "structure": {"cell": {"a": 6.653, "c": 9.797}, "sites": [["Ba", "2a", 0, 0, 0], ["Ti", "2c", "1/3", "2/3", 0], ["Si", "6k", 0.448, 0.0443, 0.25], ["O", "6k", 0.4123, 0.2722, 0.25], ["O", "12l", 0.0969, 0.4211, 0.1131]], "relaxed_in": "r²SCAN", "starting_structure": "a measured one from the Crystallography Open Database"}, "values": {"bulk_modulus_in_GPa": 120, "shear_modulus_in_GPa": 62, "Young's_modulus_in_GPa": 158}, "notes_on_the_results": {"notes": ["Elastic constants in GPa (atoms relaxed under strains of about 1%, x along a and y in the plane of a and b): C₁₁ = 196, C₁₂ = 68.8, C₁₃ = 83.5, C₃₃ = 223, C₄₄ = 59.3.", "A polycrystal, by Hill's mean: bulk modulus 120 GPa, shear modulus 61.6 GPa, Young's modulus 158 GPa, Poisson's ratio 0.28."]}, "run_times": {"this_calculation": ["Our DFT code, r²SCAN relaxation in a fixed cell for the elastic constants, 5 runs (28 atoms, 75 k-points): from 14 s (2 steps) to 49 s (7 steps) on 16 vCPUs (AMD EPYC), summing to 2.4 min."]}}